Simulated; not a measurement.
{"series": "Loss of OSiMe3 from La(OSiMe3)Z2 as a radical, in the gas", "what_changes": "the ligand Z, which stays", "about": "These values are gathered from the members' own records, and the series may have further members that aren't given here. A pair of members is compared in the methods that have both. The methods disagree on it if two put it in opposite orders, each by more than any stated margin, and it's otherwise too close to tell if one is within that margin. Signs are counted likewise. A percentage is null where the mean size is within the margin. Agreement between methods doesn't show that they're right.", "quantities": [{"quantity": "the reaction's enthalpy at 298 K, in kJ/mol", "methods_and_checks": ["Single points, in Gaussian bases, on PBE0-D3(BJ) structures, with shared vibrational and spin–orbit terms. CCSD(T) is in a triple-zeta basis, with MP2's correction to quadruple zeta. A member may never have been made. The check that follows covers only the members that are marked as within it. On 30 measured transition metals' bond enthalpies (nearly all to F, Cl or methyl, and none of them to Zr or Hf), ωB97M-V is off by a mean of 18 kJ/mol (4.8%), and passes the marks that were set beforehand."], "members": [{"member": "LaCp2(OSiMe3) (Z = Cp)", "note": "CCSD(T) is unsure for LaCp2, whose T1 diagnostic is 0.070.", "ωB97M-V": 551.5, "PBE0-D3(BJ)": 522.0, "r²SCAN-D4": 518.2, "ωB97M(2)": 545.3, "CCSD(T)": 554.6}, {"member": "LaCl2(OSiMe3) (Z = Cl)", "ωB97M-V": 567.0, "PBE0-D3(BJ)": 543.8, "r²SCAN-D4": 539.3, "ωB97M(2)": 562.5, "CCSD(T)": 563.2}, {"member": "La(OSiMe3)3 (Z = OSiMe3, trimethylsiloxo)", "ωB97M-V": 533.7, "PBE0-D3(BJ)": 513.4, "r²SCAN-D4": 507.2, "ωB97M(2)": 525.4, "CCSD(T)": 532.8}], "agreement": {"margin": 4.0, "all methods": {"on_each_member's_sign": {"agree": 3, "disagree": 0}, "on_each_pair's_order": {"agree": 3, "disagree": 0}}, "PBE0-D3(BJ) against ωB97M-V": {"on_each_member's_sign": {"agree": 3, "disagree": 0}, "on_each_pair's_order": {"agree": 3, "disagree": 0}, "mean_difference": -24.3, "mean_absolute_difference_as_percent_of_the_mean_size": 4.4, "mean_absolute_difference_in_changes_between_members_as_percent_of_their_mean_size": 27.6}, "r²SCAN-D4 against ωB97M-V": {"on_each_member's_sign": {"agree": 3, "disagree": 0}, "on_each_pair's_order": {"agree": 3, "disagree": 0}, "mean_difference": -29.2, "mean_absolute_difference_as_percent_of_the_mean_size": 5.3, "mean_absolute_difference_in_changes_between_members_as_percent_of_their_mean_size": 20.4}, "ωB97M(2) against ωB97M-V": {"on_each_member's_sign": {"agree": 3, "disagree": 0}, "on_each_pair's_order": {"agree": 3, "disagree": 0}, "mean_difference": -6.33, "mean_absolute_difference_as_percent_of_the_mean_size": 1.1, "mean_absolute_difference_in_changes_between_members_as_percent_of_their_mean_size": 11.4}, "CCSD(T) against ωB97M-V": {"on_each_member's_sign": {"agree": 3, "disagree": 0}, "on_each_pair's_order": {"agree": 3, "disagree": 0}, "mean_difference": -0.533, "mean_absolute_difference_as_percent_of_the_mean_size": 0.5, "mean_absolute_difference_in_changes_between_members_as_percent_of_their_mean_size": 20.7}}}, {"quantity": "the length of the bond that breaks, in Å", "methods_and_checks": ["Relaxed in PBE0-D3(BJ), in the DFT code. On 33 measured gas-phase bond lengths, PBE0-D3(BJ) is off by a mean of 0.009 Å (0.5%), and passes the marks that were set beforehand."], "members": [{"member": "LaCp2(OSiMe3) (Z = Cp)", "PBE0-D3(BJ)": 2.158}, {"member": "LaCl2(OSiMe3) (Z = Cl)", "PBE0-D3(BJ)": 2.088}, {"member": "La(OSiMe3)3 (Z = OSiMe3, trimethylsiloxo)", "PBE0-D3(BJ)": 2.152}]}]}